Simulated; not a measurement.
{"formula": "V4O3F9", "space_group": "P1", "property": "surface energy and band edges", "of": {"face": "(0 1 1)", "terminations": ["F, with F at 0.20 Å and V at 0.96 Å beneath it as cut", "F, with V at 0.68 Å beneath it as cut"]}, "method": {"name": "r²SCAN+U (U = 1 eV on V) on a slab", "program": "dft"}, "notes": ["The cut isn't flat, but goes round some atoms.", "The cut breaks 9.0 V–F (1.92 to 2.03 Å) and 2.2 V–O (1.95 Å) bonds per nm², for the two new faces together.", "The slab's two sides differ, so its energy and stress are their means, and any pair of numbers is in the order of the terminations.", "With a U, the d or f electrons at a face may have several states, and no other was sought.", "The slab is bare and stoichiometric. A learned potential (PET-OMat) chose its cut.", "The remaining notes are on the crystal's structure and ground state.", "In our tests on five chlorides and bromides, the gap in r²SCAN with a U was up to 1.5 eV too narrow. We have tested no fluoride, whose gap may be several eV too narrow.", "r²SCAN+U can choose the wrong magnetic order, or give one to a crystal that really has none."], "caution": "Some of these results are doubtful; see the notes after them.", "structure": {"cell": {"a": 5.168, "b": 5.282, "c": 8.854, "alpha": 74.16, "beta": 90.03, "gamma": 61.13}, "sites": [["V", "1a", 0, 0, 0], ["V", "1a", 0.2292, 0.4534, 0.748], ["V", "1a", 0.4824, 0.9823, 0.5044], ["V", "1a", 0.7366, 0.5056, 0.2629], ["O", "1a", 0.1441, 0.2164, 0.9248], ["O", "1a", 0.2711, 0.2501, 0.6298], ["O", "1a", 0.6928, 0.7151, 0.3772], ["F", "1a", 0.1657, 0.2303, 0.3263], ["F", "1a", 0.1883, 0.7216, 0.8801], ["F", "1a", 0.2972, 0.7485, 0.5872], ["F", "1a", 0.3136, 0.7106, 0.1774], ["F", "1a", 0.6481, 0.2365, 0.8367], ["F", "1a", 0.6731, 0.2127, 0.4256], ["F", "1a", 0.7763, 0.2222, 0.1374], ["F", "1a", 0.801, 0.7342, 0.6811], ["F", "1a", 0.8101, 0.7375, 0.079]], "relaxed_in": "r²SCAN+U (U = 1 eV on V)", "starting_structure": "a calculated one from the Materials Project", "slab": {"atoms": 80, "thickness_A": 22.6, "surface_cell": {"a": 5.17, "b": 8.99, "gamma": 73.5}}}, "values": {"mean_surface_energy_J_per_m2": null, "ionisation_energy_eV": null, "electron_affinity_eV": null}, "ground_state": {"method": "r²SCAN+U", "program": "dft", "energy_above_hull_meV_per_atom": 1, "magnetic_order": "ferromagnetic", "kind_of_order_is_decided_in_this_method": false}, "notes_on_the_results": {"notes": ["Those differ slightly, which adds to the error of any difference between the runs, and can by itself fail a check.", "As cut, the slab has an electric field inside, from a polar cut or from charge that passes between its sides, and it wasn't relaxed. Another termination of this face needn't have one. Such a field tilts a slab's levels, and makes its energy depend on its thickness. So its figures are unreliable, and none is given as a value.", "The remaining notes are on the crystal's structure and ground state.", "The magnetic order is undecided, since the lowest states are too close to rank with confidence."], "on_the_method": {"known_error": "None applies, since it gives no value."}}, "run_times": {"this_property": ["The learned potential PET-OMat, first guess at the structure, which DFT may not use (16 atoms): 14 s on 4 vCPUs (Intel Xeon).", "The learned potential PET-OMat, screening and relaxations of candidate slabs, 7 runs (at most 96 atoms): from 2.1 min (1 face) to 16 min (14 faces) on 16 vCPUs, summing to 36 min.", "r²SCAN+U single point, 42 runs (spin-polarised): from 11 s (16 atoms, 48 k-points) to 33 min (80 atoms, 77 k-points, cell with vacuum) on 16 vCPUs, summing to 3.9 h.", "r²SCAN+U single point, 3 runs (spin-polarised, cell with vacuum): from 21 min (80 atoms, 77 k-points) to 54 min (160 atoms, 42 k-points) on 32 vCPUs (AMD EPYC), summing to 1.7 h.", "r²SCAN+U relaxation in a fixed cell, 15 runs (spin-polarised): from 27 s (16 atoms, 72 k-points, 6 steps) to 19 min (80 atoms, 35 k-points, cell with vacuum, 7 steps) on 16 vCPUs (AMD EPYC), summing to 80 min.", "r²SCAN+U single point with band energies, 2 runs (spin-polarised, cell with vacuum): 5.6 min (80 atoms, 24 k-points, bands at 29 k-points) and 12 min (160 atoms, 12 k-points, bands at 17 k-points) on 16 vCPUs (AMD EPYC).", "r²SCAN+U single point with band energies (16 atoms, 32 k-points, bands at 1 k-point, spin-polarised): 15 s on 4 vCPUs (Intel Xeon).", "HSE06 single point with band energies (16 atoms, 32 k-points, bands at 3 k-points, spin-polarised): 81 s on 16 vCPUs (AMD EPYC).", "HSE06 single point, unfinished (96 atoms, 4 k-points, spin-polarised, cell with vacuum): 5.0 h on 32 vCPUs (AMD EPYC).", "r²SCAN+U single point (80 atoms, 12 k-points, spin-polarised, cell with vacuum): 15 min on 16 vCPUs (AMD EPYC).", "HSE06 single point, 2 runs (48 atoms, spin-polarised, cell with vacuum): 2.4 h (8 k-points) and 6.2 h (12 k-points) on 16 vCPUs (AMD EPYC).", "Together these used 456 vCPU-hours.", "These runs were for 11 cuts of its faces together."]}}